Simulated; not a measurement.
{"formula": "TiSi2O6", "space_group": "C2/c", "property": "point defect", "of": {"defect": "Al on Ti's site"}, "method": {"name": "r²SCAN supercell at one k-point, searched from several starting structures in PBEsol, relaxed in VASP, given its energies by single points in our DFT code, corrected for its size, and set against HSE06's band edges", "program": "VASP 6.6.1 for the supercells' structures, with our DFT code for their energies, our DFT code for the band edges and the permittivity, and pydefect 0.10.1 for the correction", "known_error": "Twenty-four acceptors' levels were 0.26 eV from measured ones on average, and mostly too deep; formation energies were 0.5 eV off for Schottky and Frenkel pairs, nearly all in halides, and a like calculation of neutral oxygen vacancies was 0.8 eV off. All those tests but the oxygen vacancies' had VASP's energies for the supercells, and not our DFT code's. The cells weren't relaxed again in our DFT code, which would usually change the energies only slightly. A capture's relaxation and emission peak are more sensitive to that."}, "notes": ["Charges from +1 to −1 were calculated, in a supercell of 72 atoms whose images lie 9.6 Å apart. There, at one mean-value k-point, away from Γ, VASP relaxed eleven defect structures with PBEsol, and then, with r²SCAN, the best at each charge that the defect held. A relaxation stops, often at its first step in the second functional, once it is predicted to gain under 4 meV more in the first or 8 meV in the second, and that gain is counted. One that runs out of steps may have up to 50 meV left. The size correction (after Kumagai and Oba) uses a static permittivity of 7.9 to 10.0 by axis.", "The remaining notes are on the crystal's structure and ground state.", "In a wide-gap oxide of Ti, V, Nb, Ta, Mo or W, the gap in r²SCAN is typically 0 to 15% below the measured edge of absorption, by our tests."], "structure": {"cell": {"a": 9.615, "b": 8.729, "c": 5.312, "beta": 109.93}, "sites": [["Ti", "4e", 0, 0.1083, 0.25], ["Si", "8f", 0.2017, 0.4164, 0.2499], ["O", "8f", 0.1166, 0.0697, 0.6332], ["O", "8f", 0.1397, 0.2422, 0.2226], ["O", "8f", 0.1419, 0.4931, 0.9574]], "relaxed_in": "r²SCAN", "starting_structure": "a calculated one from the Materials Project"}, "values": {"host_band_gap_eV": 5.21, "stable_charges": [1, 0, -1], "transition_levels": [{"charges": "+1/0", "above_valence_band_eV": 0.51, "below_conduction_band_eV": 4.7}, {"charges": "0/-1", "above_valence_band_eV": 1.42, "below_conduction_band_eV": 3.8}], "formation_energy_with_fermi_level_at_valence_band_top_eV": {"+1": null, "0": 2.09, "-1": 3.51}, "formation_energy_with_fermi_level_in_mid_gap_eV": 0.9, "growth_for_these_energies": {"favours_the_defect": "most", "chemical_potentials_from_elements_at_0_K_eV": {"Al": -6.64, "Ti": -7.78}, "in_equilibrium_with": ["the phases into which the crystal would decompose, in its place", "O₂ gas at 1000 K and 1 bar", "solid SiO₂ from the Materials Project", "solid TiO₂ from the Materials Project", "solid Al₂SiO₅ from the Materials Project"]}, "unpaired_electrons": {"+1": null, "0": 1, "-1": 0}, "capture_of_a_carrier": {"charge_before": 0, "captures": "electron", "zero_phonon_line_eV": 3.8, "relaxation_energy_eV": 1.32, "mean_phonon_energy_meV": 84, "huang_rhys_factor": null, "classical_barrier_to_nonradiative_capture_eV": null, "emission_peak_if_radiative_eV": 2.48, "emission_width_at_300_K_eV": 0.82}}, "ground_state": {"method": "r²SCAN", "program": "our DFT code", "energy_above_hull_meV_per_atom": 24, "magnetic_order": "none"}, "notes_on_the_results": {"notes": ["Aligned by the mean electrostatic potential, HSE06's valence-band top lies 0.80 eV below r²SCAN's, and its conduction-band bottom 0.57 eV above r²SCAN's, whose gap is 3.85 eV with the supercell's settings. Unless it is said below, a deep level stays put while those edges move, so its depth changes by that edge's shift.", "The formation energies and levels are from single points in our DFT code with r²SCAN, at the same k-point, on the structures that VASP relaxed: the perfect cell's and the defect's at charges of +1, 0 and −1. The elements' energies are our DFT code's too, as the chemical potentials are. The structures, the spins, the orbitals that decide which states count and the relaxation that follows a capture are VASP's. So are r²SCAN's own gap and band edges above, and the energy by which the perfect crystal traps a carrier, which therefore compares only roughly with the energies here.", "At a charge of −1, it has 6 O at 1.82 to 2.07 Å, where Ti had 6 O at 1.82 to 2.13 Å. At a charge of 0, with one unpaired electron and 84% of the atoms' spin on two O, it has 6 O at 1.86 to 1.93 Å, where Ti had 6 O at 1.82 to 2.13 Å. At a charge of +1, it has 6 O at 1.82 to 1.97 Å, where Ti had 6 O at 1.82 to 2.13 Å, and lies 0.4 Å off the site, and 2 O atoms have moved 0.7 Å off their sites, and two O have formed a bond of 1.55 Å.", "These energies put the crystal 24 meV per atom above its competing phases of other formulas, which is within the functional's error, so it is taken as level with them, which narrows the chemical potentials' range or fixes them.", "At a charge of 0 the defect can capture an electron from the conduction-band bottom, which frees 3.80 eV. The atoms then move, by 1.9 amu^½ Å in mass-weighted distance, and give 1.32 eV to phonons, so the emission peaks at 2.48 eV. Of that relaxation, 0.38 eV is the correction for the cell's size, mostly for the ions' polarisation beyond it. The motion and its forces are only those within the cell. By the forces that set off that motion, the phonons' mean energy is 84 meV. That makes the band 0.78 eV wide at half its height in the cold, and 0.82 eV at 300 K. The classical barrier to capture and the Huang–Rhys factor are too sensitive to the small forces that were left on the initial structure to be given. Any error in HSE06's gap passes into these energies. Stiff modes rule the phonons' mean energy, so a Huang–Rhys factor made from it would be a lower bound. The electron is taken from its band's edge, though by this method it first traps itself in this crystal, by 0.75 eV, which would lower the zero-phonon line by as much. In our tests in GaN, this method's emission peaks were 0.15 to 0.9 eV too low.", "O₂ is taken as no richer than at 1000 K and 1 bar, and all else is at 0 K. With the Fermi level less than 1.71 eV below the conduction-band bottom its energy is below zero, so it would form until it had pushed the Fermi level back.", "The level (+1/0) lies inside r²SCAN's own valence band, and would leave the gap if it moved with that edge to HSE06's. By this method, the last hole at a charge of +1 is bound hardly more deeply, if at all, than one that traps itself in the perfect crystal, which gains 0.72 eV with its self-interaction avoided. So it may belong or pass to the host, and that charge may not be stable. This Al has no valence electron left to give once the defect's charge is −1, so at +1 the further holes are on the host's atoms. Only the nearest neighbours are listed, so longer bonds may be left out. In such a compound of Ti, HSE06's gap may be too wide as well as too narrow, and the levels' depths err with it. The edges' error also passes into the formation energies of charged states, and of those with a shallow or localised carrier.", "With two or more holes, this defect may have a lower structure than the search found, since two O atoms can then bond, and not every pair was tried. So the values that this is likeliest to change aren't given, and the others are for the structures that were found."]}, "run_times": {"this_property": ["Our DFT code, r²SCAN single point (18 atoms, 48 k-points): 3 s on 16 vCPUs (AMD EPYC).", "Our DFT code, HSE06 single point with band energies (18 atoms, 30 k-points, bands at 3 k-points): 72 s on 16 vCPUs (Intel Xeon).", "Our DFT code, r²SCAN single point with band energies (18 atoms, 96 k-points, bands at 4 k-points): 2 s on one H100 GPU.", "Our DFT code, r²SCAN DFPT Γ-point phonons, permittivity and Born charges with their ground state (18 atoms, 48 k-points, further k-points of its own for the field's response): 4 s on one H100 GPU.", "pydefect, finite-size charge corrections, 12 runs: 2 to 4 s each on 4 vCPUs, summing to 32 s.", "Our DFT code, r²SCAN single point, 4 runs (72 atoms, 1 k-point): from 31 s (charged cell) to 57 s (spin-polarised) on 4 vCPUs (Intel Xeon), summing to 2.8 min.", "Its runs, timed or not, include those on the perfect crystal, and any on an element, but not those behind its hull of competing phases."]}}